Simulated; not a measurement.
{"formula": "LaAl12", "space_group": "I4/mmm", "property": "Bader charges", "method": {"name": "r²SCAN, with Bader's analysis of the density", "program": "our DFT code", "known_error": "In our tests on over 100 crystals, our DFT code's and VASP's mean charges of an element differed by 0.01 e in the median, and by about 0.3 e at most, in perchlorates, where our DFT code's match a calculation with all the electrons."}, "notes": ["Sites are numbered by element in the order of the structure's list, and are given only where an element's atoms differ by 0.05 e or more.", "A Bader charge is not an oxidation state: in a salt it's usually smaller, and in an alloy it also counts how the atoms share the space.", "Our own script averages the atoms' charges, and gives any maximum of the density on a bond between two like atoms of a non-metal or metalloid to those atoms.", "Electrons between the atoms, as in an electride, count as an atom's unless the density has a maximum there."], "values": {"mean_charges_e": {"La": 1.31, "Al": -0.11}, "charges_of_unlike_sites_e": {"Al1": -0.21, "Al2": 0.07, "Al3": -0.19}, "mean_basin_volumes_Å3": {"La": 22.5, "Al": 17.3}}, "structure": {"cell": {"a": 9.257, "c": 5.382}, "sites": [["La", "2a", 0, 0, 0], ["Al", "8f", 0.25, 0.25, 0.25], ["Al", "8i", 0.3566, 0, 0], ["Al", "8j", 0.277, 0.5, 0]], "relaxed_in": "r²SCAN", "starting_structure": "a calculated one from the Alexandria database"}, "ground_state": {"method": "r²SCAN", "program": "our DFT code", "energy_above_hull_meV_per_atom": 23, "magnetic_order": "none"}, "run_times": {"this_property": ["Our DFT code, r²SCAN single point with Bader charges (13 atoms, 384 k-points): 30 s on 4 vCPUs (AMD EPYC)."]}}